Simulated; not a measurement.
{"formula": "Ca4P2Te", "space_group": "I-42d", "property": "Seebeck coefficient against doping and temperature", "of": {"carriers": "holes"}, "method": {"name": "Boltzmann equation at a constant relaxation time, on HSE06's bands with spin–orbit coupling, as our own script fitted them to its levels and r²SCAN's", "program": "The DFT code and BoltzTraP2 26.3.1", "known_error": "In our only tests with gaps over 1 eV in r²SCAN, on three oxides and TiCoSb, whose gaps reach 2.2 eV, it fell short of all 14 measured coefficients, typically by a third."}, "notes": ["BoltzTraP2 interpolated the bands from 147 k-points that symmetry leaves distinct, and misses further points near the edges by about 3 meV.", "Each mass is that of one parabolic band with as many holes and the same conductivity or Seebeck coefficient.", "The values without an axis are for grains of all orientations side by side.", "While one sign of carrier conducts, the coefficient depends on how the relaxation time changes with energy, and not on its length. The second set of values has scattering in proportion to the density of states, which in doped crystals missed measurements by more, nearly always falling short, and sometimes had the wrong sign.", "The highest power factor is sought among the dopings of 10¹⁷ to 10²¹ per cm³ that give the coefficient the carriers' own sign, and leave the Fermi level within 0.5 eV of the gap.", "Doping only moves the Fermi level in the static crystal's bands, which is crude at 10²¹ per cm³. Phonon drag and polarons are left out, and whether the crystal can be so doped or so heated isn't calculated.", "The remaining notes are on the crystal's structure and ground state.", "The gap in r²SCAN+rVV10 is typically 20 to 30% too narrow, by our tests."], "structure": {"cell": {"a": 8.96, "c": 8.887}, "sites": [["Ca", "16e", 0.0725, 0.1725, 0.3199], ["P", "8d", 0.3721, 0.25, 0.125], ["Te", "4a", 0, 0, 0]], "relaxed_in": "r²SCAN+rVV10", "starting_structure": "a guess, made by putting other elements into another crystal's structure, and relaxing or resizing it with learned potentials"}, "values": {"net_doping_per_cm3": [1e+18, 1e+19, 1e+20, 1e+21], "seebeck_coefficient_microvolt_per_K": {"300 K": [444, 251, 96, 36], "600 K": [547, 351, 173, 66], "900 K": [616, 419, 232, 93]}, "seebeck_coefficient_with_scattering_by_density_of_states_microvolt_per_K": {"300 K": [378, 190, 50, -1], "600 K": [474, 279, 103, -2], "900 K": [534, 337, 149, 9]}, "seebeck_coefficient_by_axis_microvolt_per_K": {"a": {"300 K": [447, 254, 96, 35], "600 K": [548, 352, 173, 66], "900 K": [616, 419, 232, 93]}, "c": {"300 K": [437, 246, 96, 37], "600 K": [545, 350, 173, 67], "900 K": [616, 419, 233, 93]}}, "conductivity_over_relaxation_time_1e18_per_ohm_m_s": {"300 K": [0.056, 0.55, 4.8, 29], "600 K": [0.047, 0.46, 4.2, 27], "900 K": [0.038, 0.38, 3.6, 24]}, "conductivity_over_relaxation_time_by_axis_1e18_per_ohm_m_s": {"a": {"300 K": [0.055, 0.54, 4.8, 29], "600 K": [0.047, 0.46, 4.2, 27], "900 K": [0.038, 0.38, 3.6, 24]}, "c": {"300 K": [0.058, 0.56, 4.7, 30], "600 K": [0.047, 0.46, 4.2, 27], "900 K": [0.038, 0.38, 3.5, 24]}}, "fermi_level_below_the_valence_band_top_eV": {"300 K": [-0.07, 0.0, 0.1, 0.34], "600 K": [-0.2, -0.08, 0.07, 0.32], "900 K": [-0.36, -0.18, 0.02, 0.29]}, "conductivity_mass_in_electron_masses": {"300 K": [0.51, 0.51, 0.59, 0.96], "600 K": [0.6, 0.61, 0.67, 1.0], "900 K": [0.73, 0.74, 0.79, 1.2]}, "seebeck_mass_in_electron_masses": {"300 K": [0.68, 0.69, 0.74, 1.2], "600 K": [0.76, 0.76, 0.81, 1.1], "900 K": [0.86, 0.87, 0.91, 1.1]}, "highest_power_factor_over_relaxation_time_1e10_W_per_m_K2_s": {"300 K": 4.6, "600 K": 14, "900 K": 24}, "doping_at_that_power_factor_per_cm3": {"300 K": 5e+19, "600 K": 4e+20, "900 K": 4e+20}, "seebeck_coefficient_at_that_power_factor_microvolt_per_K": {"300 K": 132, "600 K": 101, "900 K": 139}, "gap_of_these_bands_eV": 2.33}, "ground_state": {"method": "r²SCAN+rVV10", "program": "dft", "energy_above_hull_meV_per_atom": 0, "magnetic_order": "none"}, "notes_on_the_results": {"notes": ["The bands are r²SCAN's, corrected by a fit to HSE06's own levels at 47 k-points. Near the edges the fit misses a point that is left out of it by about 6 meV, on average.", "The bands have a gap of 2.33 eV, against a gap of 1.96 eV in r²SCAN with spin–orbit coupling.", "Within 0.3 eV of their top, the valence bands have maxima at Γ (one valley, shared by 2 bands) and at Γ (one valley, 0.22 eV lower)."]}, "run_times": {"this_property": ["r²SCAN single point, 2 runs (14 atoms): 13 s (3×3×3 k-mesh) and 30 s (5×5×5 k-mesh) on 4 vCPUs (AMD EPYC).", "r²SCAN single point with band energies, 4 runs (14 atoms, 3×3×3 k-mesh): from 19 s (bands at 15 k-points) to 33 s (bands at 37 k-points) on 4 vCPUs (AMD EPYC), summing to 95 s.", "r²SCAN+SOC single point with band energies, 7 runs (14 atoms, 3×3×3 k-mesh): from 12 s (bands at 4 k-points) to 56 s (bands at 57 k-points) on 16 vCPUs (AMD EPYC), summing to 3.6 min.", "Gaussian-process model of a hybrid's correction to the bands, 4 runs: 1 to 2 s each on 4 vCPUs (AMD EPYC), summing to 6 s.", "HSE06+SOC single point with band energies, 4 runs (14 atoms, 16 k-points, light settings): from 85 s (bands at 9 k-points) to 2.1 min (bands at 12 k-points) on 32 vCPUs (AMD EPYC), summing to 7.3 min.", "BoltzTraP2, band interpolation and Boltzmann transport (14 atoms, 28 bands, 147 irreducible k-points): 7 s on 4 vCPUs (AMD EPYC).", "BoltzTraP2, band interpolation and search for valleys (14 atoms, 28 bands, 147 irreducible k-points): 3 s on 4 vCPUs (AMD EPYC).", "Together these used 5.0 vCPU-hours."]}}